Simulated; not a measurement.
{"formula": "Bi2Ga4O9", "space_group": "Pbam", "property": "the elastic constants, and the bulk, shear and Young's moduli", "method": {"name": "small strains, starting from the crystal as relaxed in vdW-DF3-opt2", "program": "VASP 6.6.1", "run_in": "vdW-DF3-opt2", "as_run": ["VASP strained the relaxed crystal, in vdW-DF3-opt2."], "in_general": "The cell is strained slightly along each independent direction, its atoms are relaxed, and the elastic constants are read from the stresses, in the ground state's own method and magnetic order. The moduli are Hill's means for a dense polycrystal at 0 K. They say how a perfect crystal gives at first, and nothing of when it yields or breaks. Our DFT code, VASP or ABINIT gives the forces and stresses, and our own scripts fit the constants to them. Outside our DFT code they also relax the atoms, and they correct VASP's stress for its cutoff."}, "notes": ["VASP strained the relaxed crystal, in vdW-DF3-opt2."], "values": {"bulk_modulus_in_GPa": 93, "shear_modulus_in_GPa": 51, "Young's_modulus_in_GPa": 130}, "structure": {"cell": {"a": 7.944, "b": 8.384, "c": 5.954}, "sites": [["Bi", "4g", 0.1707, 0.3288, 0], ["Ga", "4e", 0, 0, 0.2575], ["Ga", "4h", 0.1484, 0.6648, 0.5], ["O", "2d", 0, 0.5, 0.5], ["O", "4g", 0.1504, 0.0669, 0], ["O", "4h", 0.1311, 0.094, 0.5], ["O", "8i", 0.1286, 0.7919, 0.2411]], "relaxed_in": "vdW-DF3-opt2", "starting_structure": "a measured one from the Crystallography Open Database"}, "notes_on_the_results": {"notes": ["Elastic constants in GPa (atoms relaxed under strains of about 1%, x along a and y in the plane of a and b): C₁₁ = 123, C₁₂ = 70.2, C₁₃ = 55.3, C₂₂ = 150, C₂₃ = 63.3, C₃₃ = 201, C₄₄ = 61.4, C₅₅ = 42.0, C₆₆ = 70.1.", "A polycrystal, by Hill's mean: bulk modulus 93.1 GPa, shear modulus 51.5 GPa, Young's modulus 130 GPa, Poisson's ratio 0.27."]}, "run_times": {"this_calculation": ["The learned potential PET-OMat, finite-difference Hessian to precondition DFT's relaxation, 7 runs (30 atoms): 10 to 16 s each on 4 vCPUs (AMD EPYC), summing to 1.7 min.", "VASP, vdW-DF3-opt2 relaxation in a fixed cell for the elastic constants, 7 runs (30 atoms, 48 k-points): from 5.8 min (2 steps) to 16 min (5 steps) on 32 vCPUs, summing to 67 min.", "Together these used 36 vCPU-hours."]}}